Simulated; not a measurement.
{"series": "Guests at the coincidence interface of Mo(110) with two sheets of graphene", "what_changes": "the guest", "about": "These values are gathered from the members' own records, and the series may have further members that aren't given here. A pair of members is compared in the methods that have both. The methods disagree on it if two put it in opposite orders, each by more than any stated margin, and it's otherwise too close to tell if one is within that margin. Signs are counted likewise. A percentage is null where the mean size is within the margin. Agreement between methods doesn't show that they're right.", "quantities": [{"quantity": "segregation energy, in eV: the guest's lowest form at the interface less its lowest in the bulk, so negative where it's bound", "methods_and_checks": ["r²SCAN+rVV10 relaxations, from a learned potential's search, with the other methods as single points on those structures, scaled to their own lattices. They're at 0 K, with one guest in a small periodic cell. In our tests on 6 cases at interfaces, twice the area moved the lowest segregation energy by 0.04 eV on average (8% of the mean size, and at most 0.11 eV), and the change in the work of separation by 0.07 eV on average (8% of the mean size, and at most 0.18 eV). Harder searches on other potentials found a form over 0.05 eV lower, in the bulk or at the interface, in none of 20 random cases, and on the faces in 4 of 20. None of those tests had a compound wire or SiO2. Too few measurements could be compared to pass or fail our segregation energies at interfaces. Against the only one, a loosely measured enthalpy at Al's interface with Al₂O₃, r²SCAN bound the guest too weakly, by 57% of the measured size."], "members": [{"member": "H", "note": "In RPBE+D4, at the interface, the program questioned a state or an energy (dispersion_reference_change).", "r²SCAN+rVV10": -1.04, "rev-vdW-DF2": -1.0, "RPBE+D4": -0.81}, {"member": "B", "note": "In RPBE+D4, at the interface, the program questioned a state or an energy (dispersion_reference_change).", "r²SCAN+rVV10": -2.15, "rev-vdW-DF2": -2.02, "RPBE+D4": -1.64}, {"member": "C", "note": "In RPBE+D4, at the interface, the program questioned a state or an energy (dispersion_reference_change).", "r²SCAN+rVV10": -1.84, "rev-vdW-DF2": -1.76, "RPBE+D4": -1.43}, {"member": "N", "note": "In RPBE+D4, at the interface, there's no value. Another form or spin state lies over 0.05 eV below r²SCAN+rVV10's lowest there, in that method.", "r²SCAN+rVV10": -1.74, "rev-vdW-DF2": -1.63}, {"member": "O", "note": "In RPBE+D4, at the interface, the program questioned a state or an energy (dispersion_reference_change).", "r²SCAN+rVV10": -3.14, "rev-vdW-DF2": -2.99, "RPBE+D4": -3.38}, {"member": "F", "note": "In RPBE+D4, at the interface, the program questioned a state or an energy (dispersion_reference_change).", "r²SCAN+rVV10": -3.97, "rev-vdW-DF2": -3.62, "RPBE+D4": -4.2}, {"member": "Al", "note": "In RPBE+D4, at the interface, the program questioned a state or an energy (dispersion_reference_change).", "r²SCAN+rVV10": -0.69, "rev-vdW-DF2": -0.7, "RPBE+D4": -0.58}, {"member": "Si", "note": "In RPBE+D4, at the interface, the program questioned a state or an energy (dispersion_reference_change).", "r²SCAN+rVV10": -1.11, "rev-vdW-DF2": -1.05, "RPBE+D4": -0.9}, {"member": "P", "note": "In RPBE+D4, at the interface, the program questioned a state or an energy (dispersion_reference_change).", "r²SCAN+rVV10": -1.96, "rev-vdW-DF2": -1.75, "RPBE+D4": -1.65}, {"member": "S", "note": "In RPBE+D4, at the interface, the program questioned a state or an energy (dispersion_reference_change).", "r²SCAN+rVV10": -2.74, "rev-vdW-DF2": -2.35, "RPBE+D4": -2.33}, {"member": "Cl", "note": "A form at the interface that relaxed about 0.1 eV lower isn't counted, since in it the host slid or rebuilt. In RPBE+D4, at the interface, the program questioned a state or an energy (dispersion_reference_change).", "r²SCAN+rVV10": -3.56, "rev-vdW-DF2": -3.11, "RPBE+D4": -3.31}, {"member": "Ti", "note": "In RPBE+D4, at the interface, the program questioned a state or an energy (dispersion_reference_change).", "r²SCAN+rVV10": -0.6, "rev-vdW-DF2": -0.52}, {"member": "Mn", "note": "In rev-vdW-DF2, at the interface, there's no value. Another form or spin state lies over 0.05 eV below r²SCAN+rVV10's lowest there, in that method. In RPBE+D4, at the interface, the program questioned a state or an energy (dispersion_reference_change).", "r²SCAN+rVV10": -0.63, "RPBE+D4": -0.41}, {"member": "Co", "note": "In RPBE+D4, at the interface, the program questioned a state or an energy (dispersion_reference_change).", "r²SCAN+rVV10": -0.59, "rev-vdW-DF2": -0.68, "RPBE+D4": -0.53}, {"member": "Ni", "note": "In RPBE+D4, at the interface, the program questioned a state or an energy (dispersion_reference_change).", "r²SCAN+rVV10": -1.01, "rev-vdW-DF2": -0.88, "RPBE+D4": -0.92}, {"member": "Cu", "note": "In RPBE+D4, at the interface, the program questioned a state or an energy (dispersion_reference_change).", "r²SCAN+rVV10": -1.0, "rev-vdW-DF2": -0.93, "RPBE+D4": -0.78}, {"member": "Zn", "note": "In RPBE+D4, at the interface, the program questioned a state or an energy (dispersion_reference_change).", "r²SCAN+rVV10": -1.02, "rev-vdW-DF2": -0.97, "RPBE+D4": -0.89}, {"member": "Zr", "note": "In RPBE+D4, at the interface, the program questioned a state or an energy (dispersion_reference_change).", "r²SCAN+rVV10": -1.81, "rev-vdW-DF2": -1.64, "RPBE+D4": -1.24}, {"member": "Nb", "note": "In RPBE+D4, at the interface, the program questioned a state or an energy (dispersion_reference_change).", "r²SCAN+rVV10": -0.59, "rev-vdW-DF2": -0.51, "RPBE+D4": -0.07}, {"member": "Ag", "note": "In RPBE+D4, at the interface, the program questioned a state or an energy (dispersion_reference_change).", "r²SCAN+rVV10": -1.39, "rev-vdW-DF2": -1.3, "RPBE+D4": -1.32}, {"member": "Sn", "note": "In RPBE+D4, at the interface, the program questioned a state or an energy (dispersion_reference_change).", "r²SCAN+rVV10": -1.61, "rev-vdW-DF2": -1.63, "RPBE+D4": -1.75}, {"member": "Ta", "note": "In RPBE+D4, at the interface, the program questioned a state or an energy (dispersion_reference_change).", "r²SCAN+rVV10": -0.16, "rev-vdW-DF2": -0.15, "RPBE+D4": -0.06}, {"member": "W", "note": "In RPBE+D4, at the interface, the program questioned a state or an energy (dispersion_reference_change).", "r²SCAN+rVV10": -0.01, "rev-vdW-DF2": -0.01, "RPBE+D4": 0.01}, {"member": "Re", "note": "In RPBE+D4, at the interface, the program questioned a state or an energy (dispersion_reference_change).", "r²SCAN+rVV10": -0.04, "rev-vdW-DF2": -0.04, "RPBE+D4": -0.01}]}, {"quantity": "change in the ideal work of separation, in eV for each guest, when the interface is parted into two free faces, with the guest on the face of the wire", "methods_and_checks": ["r²SCAN+rVV10 relaxations, from a learned potential's search, with the other methods as single points on those structures, scaled to their own lattices. They're at 0 K, with one guest in a small periodic cell. In our tests on 6 cases at interfaces, twice the area moved the lowest segregation energy by 0.04 eV on average (8% of the mean size, and at most 0.11 eV), and the change in the work of separation by 0.07 eV on average (8% of the mean size, and at most 0.18 eV). Harder searches on other potentials found a form over 0.05 eV lower, in the bulk or at the interface, in none of 20 random cases, and on the faces in 4 of 20. None of those tests had a compound wire or SiO2. This sort missed its lab check, of the sign of a guest's effect on adhesion. With the guest in the lowest form that counted on either face, r²SCAN (in some cases r²SCAN+rVV10) had the right sign in 12 of 13 cases where it lowers a measured adhesion, and in 6 of 11 where it raises one (3 of 11 before we found values on oxides' faces unsound, and stopped counting them). With the guest kept on the wire's face those were 9 of 13 and 9 of 11. Most of the measurements are loose, and a bare face can be far more reactive than a real one."], "members": [{"member": "H", "note": "In RPBE+D4, at the interface, the program questioned a state or an energy (dispersion_reference_change). The host's moves on the faces count from a stored cell, which moves by up to 0.2 Å with no guest. In RPBE+D4, on the faces, the program questioned a state or an energy (dispersion_reference_change).", "r²SCAN+rVV10": -0.38, "rev-vdW-DF2": -0.34, "RPBE+D4": -0.36}, {"member": "C", "note": "In RPBE+D4, at the interface, the program questioned a state or an energy (dispersion_reference_change). The host's moves on the faces count from a stored cell, which moves by up to 0.4 Å with no guest. In RPBE+D4, on the faces, the program questioned a state or an energy (dispersion_reference_change). In r²SCAN+rVV10, on the faces, the final single point has forces of up to 0.41 eV/Å, so the form may lie somewhat lower.", "r²SCAN+rVV10": 0.11, "RPBE+D4": 0.0}, {"member": "N", "note": "In RPBE+D4, at the interface, there's no value. Another form or spin state lies over 0.05 eV below r²SCAN+rVV10's lowest there, in that method. The host's moves on the faces count from a stored cell, which moves by up to 0.2 Å with no guest. In RPBE+D4, on the faces, the program questioned a state or an energy (dispersion_reference_change). In r²SCAN+rVV10, on the faces, the final single point has forces of up to 0.34 eV/Å, so the form may lie somewhat lower.", "r²SCAN+rVV10": -0.78, "rev-vdW-DF2": -0.68}, {"member": "O", "note": "In RPBE+D4, at the interface, the program questioned a state or an energy (dispersion_reference_change). In RPBE+D4, on the faces, the program questioned a state or an energy (dispersion_reference_change).", "r²SCAN+rVV10": -1.02, "rev-vdW-DF2": -0.97, "RPBE+D4": -0.8}, {"member": "F", "note": "In RPBE+D4, at the interface, the program questioned a state or an energy (dispersion_reference_change). In RPBE+D4, on the faces, the program questioned a state or an energy (dispersion_reference_change).", "r²SCAN+rVV10": -1.42, "rev-vdW-DF2": -1.41, "RPBE+D4": -1.43}, {"member": "Al", "note": "In RPBE+D4, at the interface, the program questioned a state or an energy (dispersion_reference_change). The host's moves on the faces count from a stored cell, which moves by up to 0.4 Å with no guest. In RPBE+D4, on the faces, the program questioned a state or an energy (dispersion_reference_change).", "r²SCAN+rVV10": -0.27, "rev-vdW-DF2": -0.2, "RPBE+D4": -0.27}, {"member": "Si", "note": "In RPBE+D4, at the interface, the program questioned a state or an energy (dispersion_reference_change). The host's moves on the faces count from a stored cell, which moves by up to 0.4 Å with no guest. In RPBE+D4, on the faces, the program questioned a state or an energy (dispersion_reference_change).", "rev-vdW-DF2": -0.15, "RPBE+D4": -0.21}, {"member": "P", "note": "In RPBE+D4, at the interface, the program questioned a state or an energy (dispersion_reference_change). The host's moves on the faces count from a stored cell, which moves by up to 0.4 Å with no guest. In RPBE+D4, on the faces, the program questioned a state or an energy (dispersion_reference_change).", "r²SCAN+rVV10": -0.53, "rev-vdW-DF2": -0.47, "RPBE+D4": -0.14}, {"member": "S", "note": "In RPBE+D4, at the interface, the program questioned a state or an energy (dispersion_reference_change). The host's moves on the faces count from a stored cell, which moves by up to 0.4 Å with no guest. In RPBE+D4, on the faces, the program questioned a state or an energy (dispersion_reference_change).", "r²SCAN+rVV10": -1.91, "rev-vdW-DF2": -1.73, "RPBE+D4": -1.53}, {"member": "Cl", "note": "A form at the interface that relaxed about 0.1 eV lower isn't counted, since in it the host slid or rebuilt. In RPBE+D4, at the interface, the program questioned a state or an energy (dispersion_reference_change). The host's moves on the faces count from a stored cell, which moves by up to 0.4 Å with no guest. In RPBE+D4, on the faces, the program questioned a state or an energy (dispersion_reference_change).", "r²SCAN+rVV10": -2.76, "rev-vdW-DF2": -2.56, "RPBE+D4": -2.53}, {"member": "Ti", "note": "In RPBE+D4, at the interface, the program questioned a state or an energy (dispersion_reference_change). The host's moves on the faces count from a stored cell, which moves by up to 0.4 Å with no guest. In RPBE+D4, on the faces, the program questioned a state or an energy (dispersion_reference_change).", "r²SCAN+rVV10": 0.42, "rev-vdW-DF2": 0.38}, {"member": "Mn", "note": "In rev-vdW-DF2, at the interface, there's no value. Another form or spin state lies over 0.05 eV below r²SCAN+rVV10's lowest there, in that method. In RPBE+D4, at the interface, the program questioned a state or an energy (dispersion_reference_change). The host's moves on the faces count from a stored cell, which moves by up to 0.3 Å with no guest. In RPBE+D4, on the faces, the program questioned a state or an energy (dispersion_reference_change).", "r²SCAN+rVV10": -0.06, "RPBE+D4": -0.14}, {"member": "Co", "note": "In RPBE+D4, at the interface, the program questioned a state or an energy (dispersion_reference_change). The host's moves on the faces count from a stored cell, which moves by up to 0.2 Å with no guest. In RPBE+D4, on the faces, the program questioned a state or an energy (dispersion_reference_change).", "r²SCAN+rVV10": 0.08, "rev-vdW-DF2": 0.1, "RPBE+D4": -0.11}, {"member": "Ni", "note": "In RPBE+D4, at the interface, the program questioned a state or an energy (dispersion_reference_change). The host's moves on the faces count from a stored cell, which moves by up to 0.3 Å with no guest. In RPBE+D4, on the faces, the program questioned a state or an energy (dispersion_reference_change).", "r²SCAN+rVV10": 0.16, "rev-vdW-DF2": 0.08, "RPBE+D4": 0.06}, {"member": "Cu", "note": "In RPBE+D4, at the interface, the program questioned a state or an energy (dispersion_reference_change). The host's moves on the faces count from a stored cell, which moves by up to 0.4 Å with no guest. In RPBE+D4, on the faces, the program questioned a state or an energy (dispersion_reference_change).", "r²SCAN+rVV10": 0.03, "rev-vdW-DF2": -0.01, "RPBE+D4": -0.15}, {"member": "Zn", "note": "In RPBE+D4, at the interface, the program questioned a state or an energy (dispersion_reference_change). The host's moves on the faces count from a stored cell, which moves by up to 0.4 Å with no guest. In RPBE+D4, on the faces, the program questioned a state or an energy (dispersion_reference_change).", "r²SCAN+rVV10": -0.15, "rev-vdW-DF2": -0.18, "RPBE+D4": -0.32}, {"member": "Zr", "note": "In RPBE+D4, at the interface, the program questioned a state or an energy (dispersion_reference_change). The host's moves on the faces count from a stored cell, which moves by up to 0.4 Å with no guest. In RPBE+D4, on the faces, the program questioned a state or an energy (dispersion_reference_change).", "r²SCAN+rVV10": 0.67, "rev-vdW-DF2": 0.63}, {"member": "Nb", "note": "In RPBE+D4, at the interface, the program questioned a state or an energy (dispersion_reference_change). The host's moves on the faces count from a stored cell, which moves by up to 0.4 Å with no guest. In RPBE+D4, on the faces, the program questioned a state or an energy (dispersion_reference_change).", "r²SCAN+rVV10": 0.35, "rev-vdW-DF2": 0.31, "RPBE+D4": -0.39}, {"member": "Ag", "note": "In RPBE+D4, at the interface, the program questioned a state or an energy (dispersion_reference_change). The host's moves on the faces count from a stored cell, which moves by up to 0.4 Å with no guest. In RPBE+D4, on the faces, the program questioned a state or an energy (dispersion_reference_change).", "r²SCAN+rVV10": -0.48, "rev-vdW-DF2": -0.56, "RPBE+D4": -0.48}, {"member": "Sn", "note": "In RPBE+D4, at the interface, the program questioned a state or an energy (dispersion_reference_change). The host's moves on the faces count from a stored cell, which moves by up to 0.4 Å with no guest. In RPBE+D4, on the faces, the program questioned a state or an energy (dispersion_reference_change).", "r²SCAN+rVV10": -0.9, "rev-vdW-DF2": -0.86, "RPBE+D4": -0.63}, {"member": "Ta", "note": "In RPBE+D4, at the interface, the program questioned a state or an energy (dispersion_reference_change). The host's moves on the faces count from a stored cell, which moves by up to 0.4 Å with no guest. In RPBE+D4, on the faces, the program questioned a state or an energy (dispersion_reference_change).", "r²SCAN+rVV10": 0.13, "rev-vdW-DF2": 0.1, "RPBE+D4": -0.25}, {"member": "W", "note": "In RPBE+D4, at the interface, the program questioned a state or an energy (dispersion_reference_change). The host's moves on the faces count from a stored cell, which moves by up to 0.4 Å with no guest. In RPBE+D4, on the faces, the program questioned a state or an energy (dispersion_reference_change).", "r²SCAN+rVV10": 0.01, "rev-vdW-DF2": 0.01, "RPBE+D4": 0.04}, {"member": "Re", "note": "In RPBE+D4, at the interface, the program questioned a state or an energy (dispersion_reference_change). The host's moves on the faces count from a stored cell, which moves by up to 0.4 Å with no guest. In RPBE+D4, on the faces, the program questioned a state or an energy (dispersion_reference_change).", "r²SCAN+rVV10": 0.05, "rev-vdW-DF2": 0.02, "RPBE+D4": 0.09}]}, {"quantity": "change in the ideal work of separation, in eV for each guest, when the interface is parted into two free faces, with the guest on the face of the other material", "methods_and_checks": ["r²SCAN+rVV10 relaxations, from a learned potential's search, with the other methods as single points on those structures, scaled to their own lattices. They're at 0 K, with one guest in a small periodic cell. In our tests on 6 cases at interfaces, twice the area moved the lowest segregation energy by 0.04 eV on average (8% of the mean size, and at most 0.11 eV), and the change in the work of separation by 0.07 eV on average (8% of the mean size, and at most 0.18 eV). Harder searches on other potentials found a form over 0.05 eV lower, in the bulk or at the interface, in none of 20 random cases, and on the faces in 4 of 20. None of those tests had a compound wire or SiO2. This sort missed its lab check, of the sign of a guest's effect on adhesion. With the guest in the lowest form that counted on either face, r²SCAN (in some cases r²SCAN+rVV10) had the right sign in 12 of 13 cases where it lowers a measured adhesion, and in 6 of 11 where it raises one (3 of 11 before we found values on oxides' faces unsound, and stopped counting them). With the guest kept on the wire's face those were 9 of 13 and 9 of 11. Most of the measurements are loose, and a bare face can be far more reactive than a real one."], "members": [{"member": "H", "note": "In RPBE+D4, at the interface, the program questioned a state or an energy (dispersion_reference_change). The host's moves on the faces count from a stored cell, which moves by up to 0.2 Å with no guest. In RPBE+D4, on the faces, the program questioned a state or an energy (dispersion_reference_change).", "r²SCAN+rVV10": 1.72, "rev-vdW-DF2": 1.6, "RPBE+D4": 1.78}, {"member": "C", "note": "In RPBE+D4, at the interface, the program questioned a state or an energy (dispersion_reference_change). The host's moves on the faces count from a stored cell, which moves by up to 0.4 Å with no guest. In RPBE+D4, on the faces, the program questioned a state or an energy (dispersion_reference_change). In r²SCAN+rVV10, on the faces, the final single point has forces of up to 0.41 eV/Å, so the form may lie somewhat lower.", "r²SCAN+rVV10": 6.49, "rev-vdW-DF2": 6.37, "RPBE+D4": 6.12}, {"member": "N", "note": "In RPBE+D4, at the interface, there's no value. Another form or spin state lies over 0.05 eV below r²SCAN+rVV10's lowest there, in that method. The host's moves on the faces count from a stored cell, which moves by up to 0.2 Å with no guest. In RPBE+D4, on the faces, the program questioned a state or an energy (dispersion_reference_change). In r²SCAN+rVV10, on the faces, the final single point has forces of up to 0.34 eV/Å, so the form may lie somewhat lower.", "r²SCAN+rVV10": 5.31, "rev-vdW-DF2": 5.13}, {"member": "O", "note": "In RPBE+D4, at the interface, the program questioned a state or an energy (dispersion_reference_change). In RPBE+D4, on the faces, the program questioned a state or an energy (dispersion_reference_change).", "r²SCAN+rVV10": 4.24, "rev-vdW-DF2": 4.02, "RPBE+D4": 4.23}, {"member": "F", "note": "In RPBE+D4, at the interface, the program questioned a state or an energy (dispersion_reference_change). In RPBE+D4, on the faces, the program questioned a state or an energy (dispersion_reference_change).", "r²SCAN+rVV10": 1.78, "rev-vdW-DF2": 1.5, "RPBE+D4": 1.42}, {"member": "Al", "note": "In RPBE+D4, at the interface, the program questioned a state or an energy (dispersion_reference_change). The host's moves on the faces count from a stored cell, which moves by up to 0.4 Å with no guest. In RPBE+D4, on the faces, the program questioned a state or an energy (dispersion_reference_change).", "r²SCAN+rVV10": 4.04, "rev-vdW-DF2": 3.53, "RPBE+D4": 4.11}, {"member": "Si", "note": "In RPBE+D4, at the interface, the program questioned a state or an energy (dispersion_reference_change). The host's moves on the faces count from a stored cell, which moves by up to 0.4 Å with no guest. In RPBE+D4, on the faces, the program questioned a state or an energy (dispersion_reference_change).", "r²SCAN+rVV10": 5.75, "rev-vdW-DF2": 5.33, "RPBE+D4": 5.71}, {"member": "P", "note": "In RPBE+D4, at the interface, the program questioned a state or an energy (dispersion_reference_change). The host's moves on the faces count from a stored cell, which moves by up to 0.4 Å with no guest. In RPBE+D4, on the faces, the program questioned a state or an energy (dispersion_reference_change).", "r²SCAN+rVV10": 5.32, "rev-vdW-DF2": 5.24, "RPBE+D4": 5.9}, {"member": "S", "note": "In RPBE+D4, at the interface, the program questioned a state or an energy (dispersion_reference_change). The host's moves on the faces count from a stored cell, which moves by up to 0.4 Å with no guest. In RPBE+D4, on the faces, the program questioned a state or an energy (dispersion_reference_change).", "r²SCAN+rVV10": 3.76, "rev-vdW-DF2": 3.54, "RPBE+D4": 3.88}, {"member": "Cl", "note": "A form at the interface that relaxed about 0.1 eV lower isn't counted, since in it the host slid or rebuilt. In RPBE+D4, at the interface, the program questioned a state or an energy (dispersion_reference_change). The host's moves on the faces count from a stored cell, which moves by up to 0.4 Å with no guest. In RPBE+D4, on the faces, the program questioned a state or an energy (dispersion_reference_change).", "r²SCAN+rVV10": 0.59, "rev-vdW-DF2": 0.54, "RPBE+D4": 0.61}, {"member": "Ti", "note": "In RPBE+D4, at the interface, the program questioned a state or an energy (dispersion_reference_change). The host's moves on the faces count from a stored cell, which moves by up to 0.4 Å with no guest. In RPBE+D4, on the faces, the program questioned a state or an energy (dispersion_reference_change).", "r²SCAN+rVV10": 4.93, "rev-vdW-DF2": 5.07, "RPBE+D4": 4.7}, {"member": "Mn", "note": "In rev-vdW-DF2, at the interface, there's no value. Another form or spin state lies over 0.05 eV below r²SCAN+rVV10's lowest there, in that method. In RPBE+D4, at the interface, the program questioned a state or an energy (dispersion_reference_change). The host's moves on the faces count from a stored cell, which moves by up to 0.3 Å with no guest. In RPBE+D4, on the faces, the program questioned a state or an energy (dispersion_reference_change).", "r²SCAN+rVV10": 3.4, "RPBE+D4": 3.37}, {"member": "Co", "note": "In RPBE+D4, at the interface, the program questioned a state or an energy (dispersion_reference_change). The host's moves on the faces count from a stored cell, which moves by up to 0.2 Å with no guest. In RPBE+D4, on the faces, the program questioned a state or an energy (dispersion_reference_change).", "r²SCAN+rVV10": 3.92, "rev-vdW-DF2": 4.16, "RPBE+D4": 4.38}, {"member": "Ni", "note": "In RPBE+D4, at the interface, the program questioned a state or an energy (dispersion_reference_change). The host's moves on the faces count from a stored cell, which moves by up to 0.3 Å with no guest. In RPBE+D4, on the faces, the program questioned a state or an energy (dispersion_reference_change).", "r²SCAN+rVV10": 3.79, "rev-vdW-DF2": 3.54, "RPBE+D4": 4.11}, {"member": "Cu", "note": "In RPBE+D4, at the interface, the program questioned a state or an energy (dispersion_reference_change). The host's moves on the faces count from a stored cell, which moves by up to 0.4 Å with no guest. In RPBE+D4, on the faces, the program questioned a state or an energy (dispersion_reference_change).", "r²SCAN+rVV10": 3.33, "rev-vdW-DF2": 3.07, "RPBE+D4": 3.21}, {"member": "Zn", "note": "In RPBE+D4, at the interface, the program questioned a state or an energy (dispersion_reference_change). The host's moves on the faces count from a stored cell, which moves by up to 0.4 Å with no guest. In RPBE+D4, on the faces, the program questioned a state or an energy (dispersion_reference_change).", "r²SCAN+rVV10": 2.02, "rev-vdW-DF2": 1.44, "RPBE+D4": 1.31}, {"member": "Zr", "note": "In RPBE+D4, at the interface, the program questioned a state or an energy (dispersion_reference_change). The host's moves on the faces count from a stored cell, which moves by up to 0.4 Å with no guest. In RPBE+D4, on the faces, the program questioned a state or an energy (dispersion_reference_change).", "r²SCAN+rVV10": 6.08, "rev-vdW-DF2": 6.08, "RPBE+D4": 5.09}, {"member": "Nb", "note": "In RPBE+D4, at the interface, the program questioned a state or an energy (dispersion_reference_change). The host's moves on the faces count from a stored cell, which moves by up to 0.4 Å with no guest. In RPBE+D4, on the faces, the program questioned a state or an energy (dispersion_reference_change).", "r²SCAN+rVV10": 6.52, "rev-vdW-DF2": 6.7, "RPBE+D4": 6.1}, {"member": "Ag", "note": "In RPBE+D4, at the interface, the program questioned a state or an energy (dispersion_reference_change). The host's moves on the faces count from a stored cell, which moves by up to 0.4 Å with no guest. In RPBE+D4, on the faces, the program questioned a state or an energy (dispersion_reference_change).", "r²SCAN+rVV10": 2.26, "rev-vdW-DF2": 2.08, "RPBE+D4": 2.05}, {"member": "Sn", "note": "In RPBE+D4, at the interface, the program questioned a state or an energy (dispersion_reference_change). The host's moves on the faces count from a stored cell, which moves by up to 0.4 Å with no guest. In RPBE+D4, on the faces, the program questioned a state or an energy (dispersion_reference_change).", "r²SCAN+rVV10": 3.96, "rev-vdW-DF2": 3.63, "RPBE+D4": 3.86}, {"member": "Ta", "note": "In RPBE+D4, at the interface, the program questioned a state or an energy (dispersion_reference_change). The host's moves on the faces count from a stored cell, which moves by up to 0.4 Å with no guest. In RPBE+D4, on the faces, the program questioned a state or an energy (dispersion_reference_change).", "r²SCAN+rVV10": 7.33, "rev-vdW-DF2": 7.3, "RPBE+D4": 7.15}, {"member": "W", "note": "In RPBE+D4, at the interface, the program questioned a state or an energy (dispersion_reference_change). The host's moves on the faces count from a stored cell, which moves by up to 0.4 Å with no guest. In RPBE+D4, on the faces, the program questioned a state or an energy (dispersion_reference_change).", "r²SCAN+rVV10": 7.79, "rev-vdW-DF2": 8.1, "RPBE+D4": 8.03}, {"member": "Re", "note": "In RPBE+D4, at the interface, the program questioned a state or an energy (dispersion_reference_change). The host's moves on the faces count from a stored cell, which moves by up to 0.4 Å with no guest. In RPBE+D4, on the faces, the program questioned a state or an energy (dispersion_reference_change).", "r²SCAN+rVV10": 7.66, "rev-vdW-DF2": 7.76, "RPBE+D4": 7.57}], "agreement": {"margin": 0.05, "all methods": {"on_each_member's_sign": {"agree": 23, "disagree": 0}, "on_each_pair's_order": {"agree": 235, "disagree": 10, "too_close_to_tell": 7}}, "rev-vdW-DF2 against r²SCAN+rVV10": {"on_each_member's_sign": {"agree": 22, "disagree": 0}, "on_each_pair's_order": {"agree": 219, "disagree": 6, "too_close_to_tell": 6}, "mean_difference": -0.13, "mean_absolute_difference_as_percent_of_the_mean_size": 4.9, "mean_absolute_difference_in_changes_between_members_as_percent_of_their_mean_size": 11.3}, "RPBE+D4 against r²SCAN+rVV10": {"on_each_member's_sign": {"agree": 22, "disagree": 0}, "on_each_pair's_order": {"agree": 217, "disagree": 9, "too_close_to_tell": 5}, "mean_difference": -0.0905, "mean_absolute_difference_as_percent_of_the_mean_size": 5.9, "mean_absolute_difference_in_changes_between_members_as_percent_of_their_mean_size": 16.6}}}]}